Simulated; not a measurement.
{"formula": "NpAu2Si2", "space_group": "I4/mmm", "property": "surface energy and work function", "of": {"face": "(1 0 3)", "termination": "Au, with Si at 0.24 Å beneath it as cut"}, "method": {"name": "r²SCAN on a slab", "program": "dft", "known_error": "In our r²SCAN tests on four faces of Fe and Ni, work functions were 0.25 to 1.0 eV too low, and Fe's mean surface energy matched measurement; other magnets' are untested."}, "notes": ["The slab was started in the crystal's magnetic order, and no other was tried at the face.", "Its f electrons can settle in other orbitals than the crystal's, which isn't checked directly. In our tests that moved a metal's surface energy by about 0.1 J/m², and made an oxide's far too high.", "The surface stress is rough: in our test on one face of a metal, it went from 0.8 to 1.9 N/m with the mesh and the thickness.", "The moments are sizes, for each element's outermost atoms, however deep those lie. Each is within a sphere whose radius is about 0.4 of its atom's shortest bond, so a change in that bond at the face changes the value by that alone.", "The slab is bare and stoichiometric. A learned potential (PET-OMat) chose its cut and starting positions, from which r²SCAN relaxed it. A reconstruction may have been missed, and no other thickness was tried.", "The values leave out spin–orbit coupling.", "The remaining notes are on the crystal's structure and ground state.", "A partly filled 5f shell has several states in r²SCAN, and a calculation can end in one that is up to 0.1 eV per atom above the lowest, with another gap and another ranking of the magnetic orders. In our tests, r²SCAN's volumes for metals with moments on uranium, plutonium or americium ran from 6% too small to 15% too large.", "The ground state's moments on neptunium are the spins alone, without the orbital moments that spin–orbit coupling brings. The real moments on neptunium, and their order, may be quite different, and in many such metals they vanish.", "DFT can miss strong correlation in the 5f bands of neptunium, so the real states at the Fermi level may be quite different.", "r²SCAN can give a metal moments that are too large, or that the real one lacks, and can choose the wrong order."], "caution": "Some of these results are doubtful; see the notes after them.", "structure": {"cell": {"a": 4.276, "c": 10.286}, "sites": [["Np", "2a", 0, 0, 0], ["Au", "4d", 0, 0.5, 0.25], ["Si", "4e", 0, 0, 0.3877]], "relaxed_in": "r²SCAN", "starting_structure": "a measured one from the Crystallography Open Database", "slab": {"atoms": 20, "thickness_A": 10.7, "surface_cell": {"a": 4.28, "b": 8.5, "gamma": 104.6}}}, "values": {"surface_energy_J_per_m2": 0.94, "work_function_eV": 4.24, "tensile_surface_stress_averaged_over_directions_N_per_m": 1.1, "outer_atoms_move_out_from_slab_middle_A": {"Au": -0.32}, "moment_within_spheres_of_topmost_atoms_μB": {"Np": 3.74}, "their_moment_within_spheres_in_the_crystal_μB": {"Np": 3.84}}, "ground_state": {"method": "r²SCAN", "program": "dft", "energy_above_hull_meV_per_atom": 0, "magnetic_order": "antiferromagnetic"}, "notes_on_the_results": {"notes": ["Relaxing moves Au atoms by up to 1.1 Å, so the values are of a face that has rearranged, and may no longer end as it was cut.", "The cut breaks 17.0 Np–Au (3.33 to 3.36 Å), 11.4 Np–Si (3.22 Å), 5.7 Au–Au (3.01 Å), 5.7 Au–Si (2.56 Å) and 2.8 Si–Si (2.31 Å) bonds per nm², for the two new faces together.", "The remaining notes are on the crystal's structure and ground state.", "In its magnetic order, a distortion shifts atoms by up to 0.02 Å, which is averaged out in the structure that is given."]}, "run_times": {"this_property": ["The learned potential PET-OMat, first guess at the structure, which DFT may not use (10 atoms): 10 s on 4 vCPUs (AMD EPYC).", "The learned potential PET-OMat, screening and relaxations of candidate slabs, 3 runs (at most 96 atoms): from 44 s (1 face) to 2.3 min (12 faces) on 16 vCPUs, summing to 4.0 min.", "r²SCAN relaxation in a fixed cell, with its SCF unconverged (20 atoms, 45 k-points, spin-polarised, cell with vacuum): 7.0 min on 16 vCPUs (AMD EPYC).", "r²SCAN relaxation in a fixed cell (20 atoms, 45 k-points, spin-polarised, cell with vacuum, 5 steps): 22 min on 32 vCPUs (AMD EPYC).", "r²SCAN relaxation in a fixed cell, 3 runs (spin-polarised, cell with vacuum): from 11 min (20 atoms, 45 k-points, 5 steps) to 31 min (40 atoms, 36 k-points, 7 steps) on 16 vCPUs, summing to 56 min.", "r²SCAN single point, 5 runs (spin-polarised): from 8.0 min (10 atoms, 1,521 k-points) to 18 min (20 atoms, 91 k-points, cell with vacuum) on 32 vCPUs, summing to 75 min.", "r²SCAN single point, 3 runs (spin-polarised): from 7.2 min (20 atoms, 91 k-points, cell with vacuum) to 20 min (20 atoms, 585 k-points) on 16 vCPUs (AMD EPYC), summing to 36 min.", "r²SCAN single point, with its SCF unconverged (10 atoms, 1,183 k-points, spin-polarised): 9.4 min on 16 vCPUs (Intel Xeon).", "Together these used 81 vCPU-hours.", "These runs were for 4 cuts of its faces together."]}}